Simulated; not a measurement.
{"formula": "C14H22CoN4O10", "space_group": "P-1", "property": "band gap and magnetic moments under pressure", "method": {"name": "r²SCAN+rVV10, from cells of slightly less and more volume with the shape and atoms relaxed, at 0 K", "program": "dft", "known_error": "In our tests of r²SCAN on nine mostly stiff crystals without moments, the gap's dE/d ln V was on average 1.0 eV from the measured one and its dE/dP 7 meV per GPa, though a soft crystal's error per GPa can be many times that, and those tests say nothing of a magnet's slopes."}, "notes": ["Its molecules, chains or layers are only weakly bound to one another, so the modulus, and any slope per GPa, is rough.", "The remaining notes are on the crystal's structure and ground state.", "Without a U, the gap in r²SCAN+rVV10 of a compound with moments on an open d shell can be several times too narrow.", "r²SCAN+rVV10 can choose the wrong magnetic order, or give one to a crystal that really has none."], "caution": "Some of these results are doubtful; see the notes after them.", "values": {"gap_slope_with_pressure_meV_per_GPa": -21.6, "gap_slope_with_log_volume_eV": 0.36, "least_direct_gap_slope_with_log_volume_eV": 0.32, "log_moment_slope_with_log_volume": -0.02, "hydrostatic_bulk_modulus_GPa": 16.8}, "structure": {"cell": {"a": 7.536, "b": 8.109, "c": 8.796, "alpha": 96.84, "beta": 114.31, "gamma": 108.85}, "sites": [["N", "2i", 0.1401, 0.0103, 0.2671], ["N", "2i", 0.3236, 0.5955, 0.8999], ["H", "2i", 0.0369, 0.7357, 0.7221], ["H", "2i", 0.1508, 0.7634, 0.1987], ["H", "2i", 0.1899, 0.4077, 0.4753], ["H", "2i", 0.2009, 0.3455, 0.0111], ["H", "2i", 0.2245, 0.5261, 0.2464], ["H", "2i", 0.2846, 0.7309, 0.4991], ["H", "2i", 0.303, 0.8911, 0.0062], ["H", "2i", 0.2962, 0.2539, 0.6708], ["H", "2i", 0.3552, 0.9827, 0.7403], ["H", "2i", 0.4047, 0.1074, 0.0693], ["H", "2i", 0.4124, 0.4279, 0.3177], ["Co", "1a", 0, 0, 0], ["C", "2i", 0.1358, 0.3072, 0.3536], ["C", "2i", 0.1818, 0.8676, 0.307], ["C", "2i", 0.1821, 0.1475, 0.3974], ["C", "2i", 0.2417, 0.3982, 0.2539], ["C", "2i", 0.2577, 0.8506, 0.4741], ["C", "2i", 0.2648, 0.1419, 0.5693], ["C", "2i", 0.2994, 0.9907, 0.6079], ["O", "2i", 0.1414, 0.2817, 0.0799], ["O", "2i", 0.2745, 0.9992, 0.9877], ["O", "2i", 0.2735, 0.4276, 0.8709], ["O", "2i", 0.3138, 0.6808, 0.0227], ["O", "2i", 0.3821, 0.6766, 0.8049]], "relaxed_in": "r²SCAN+rVV10", "starting_structure": "a measured one from the Crystallography Open Database"}, "ground_state": {"method": "r²SCAN+rVV10", "program": "dft", "energy_above_hull_meV_per_atom": 321, "band_gap_eV": 1.77, "magnetic_order": "ferromagnetic", "kind_of_order_is_decided_in_this_method": false}, "notes_on_the_results": {"notes": ["With 2% less and more volume (steps of 0.02 in ln V), and the shape and atoms relaxed, in the same magnetic order, the pressure changes by +0.36 and −0.31 GPa, which is a bulk modulus of 16.8 GPa. Each 1% of volume changes a by 0.52%, b by 0.22% and c by 0.10%, and the angles too.", "The r²SCAN+rVV10 gap changes by −7 meV when squeezed and by +7 meV when stretched, so dE/d ln V is 0.36 eV and dE/dP is −21.6 meV per GPa.", "The least direct gap changes by −7 meV when squeezed and by +6 meV when stretched, so its dE/d ln V is 0.32 eV and its dE/dP is −19.0 meV per GPa.", "The integral of the spin density's size, which is 0.06 μB per atom, changes by +0.04% when squeezed and by −0.04% when stretched, so d ln m/d ln V is −0.02. The net moment doesn't change.", "A slope of under 1 eV in the volume is within the method's error, so even its sign is unsure.", "The remaining notes are on the crystal's structure and ground state.", "Its volume ends 5% smaller than in the measured structure from which it began. The calculation leaves out thermal and zero-point expansion.", "The magnetic order is undecided, since the lowest states are too close to rank with confidence. The spins lie 7.5 Å or more apart and hardly couple, so they would be paramagnetic at all but the lowest temperatures."]}, "run_times": {"this_property": ["r²SCAN+rVV10 relaxation in a fixed cell, 11 runs (51 atoms, 96 k-points, spin-polarised): from 53 s (1 step) to 6.7 min (9 steps) on 16 vCPUs, summing to 26 min.", "r²SCAN+rVV10 single point with band energies, 3 runs (51 atoms, 96 k-points, spin-polarised): from 44 s (bands at 55 k-points) to 2.2 min (bands at 50 k-points) on 16 vCPUs, summing to 4.7 min.", "Together these used 8.1 vCPU-hours."]}}